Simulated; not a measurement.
{"material": "amorphous B₀.₅Si₀.₅O₁.₀₇N₀.₄₆ on GaN", "family": "amorphous insulators on GaN and silicon carbide", "design": {"channel": "GaN", "host": "B", "guest": "Si", "share": 0.5, "nitrogen": 0.3}, "what": "one periodic stack of amorphous B₀.₅Si₀.₅O₁.₀₇N₀.₄₆ and GaN(0001), with two interfaces", "formula": "Ga120B27H18N147O63Si27", "method": "Quenched from the melt with the learned potential PET-MAD, and partly relaxed in r²SCAN with the channel's inner planes held. The barriers use this stack's line-up, HSE06 edges for the channel, and dielectric-dependent PBE0 edges for the vibrating glass. The channel is two mirrored halves, whose backs are capped with hydrogen and face each other across a gap.", "check_against_measurements": {"summary": "Barriers for holes were compared with 18 photoemission values from three groups, mostly of simple oxides on GaN. A change of insulator within one group's values was 0.63 eV off, against 1.03 eV for predicting no change, but among the metal oxides alone it was hardly better than predicting no change. Barriers for electrons failed the same check (1.6 eV off, no better than no change), and oxynitrides, the interface's own dipole and the other properties are unchecked.", "properties": {"barrier for holes": {"bar": "missed, with an error in a change of 0.63 eV, where 0.5 was allowed and predicting no change gives 1.03", "least_change_taken_as_resolved": "0.65 eV"}}, "failed": {"barrier for electrons": "an error in a change of 1.63 eV, against a bar of 0.50 and 1.60 for predicting no change"}}, "known_limit": "Against 12 measured cases on GaN and SiC, ten of this method's conduction edges were within about 0.8 eV, as often high as low. MgO's was about 3 eV too low, and that of an oxide of Al and Ti 1.5 eV too high. So a change in the barrier for electrons between insulators was no better than predicting none.", "caveats": ["By our own rule, a cell is partly crystallised if its cations' strongest Bragg peak is over half a perfect crystal's. Glassy ones have 0.15 to 0.4 of it, and some lie between.", "The hybrid's gaps of these glasses can miss those of real films by about 2 eV either way. Silica's is 9.9 eV against a measured 8.9 (Afanas'ev and Stesmans, 2000), and MgO's barriers on GaN are 2.3 eV for holes and 0.1 for electrons, against a measured 1.2 and 2.8 (Supardan and colleagues, 2019)."], "against_photoemission": "This very pair wasn't compared. In the check's SiO₂ on GaN, the barrier for holes is within 0.1 eV of the median of 2 series of measurements (whose values span 1.2 eV). Nitrogen moves the valence edge, and this design may miss by another amount.", "quench_ps": 13.8, "partly_crystallised": false, "strongest_bragg_peak_of_the_cations": 0.172, "barriers_ev": {"electrons": null, "holes": null}, "r2scan_gap_at_one_k_point_ev": 0.084, "largest_force_left_ev_angstrom": 1.606, "structure_from_learned_potential": {"lattice_angstrom": [[9.567, 5.524, 0.0], [-9.567, 5.524, 0.0], [0.0, 0.0, 48.784]], "sites_fractional": [["Ga", 0.0009, 0.5047, 0.5683], ["Ga", 0.1702, 0.8339, 0.573], ["Ga", 0.9957, 0.9947, 0.5704], ["Ga", 0.172, 0.3387, 0.5725], ["Ga", 0.3363, 0.6759, 0.5746], ["Ga", 0.3204, 0.1579, 0.58], ["Ga", 0.4956, 0.501, 0.5755], ["Ga", 0.6814, 0.8303, 0.5765], ["Ga", 0.5037, 0.0111, 0.5767], ["Ga", 0.6668, 0.3327, 0.5734], ["Ga", 0.832, 0.6848, 0.5745], ["Ga", 0.8313, 0.162, 0.5736], ["N", 0.1675, 0.6663, 0.5592], ["N", 0.3351, 0.0023, 0.562], ["N", 0.1637, 0.1642, 0.5621], ["N", 0.3371, 0.5096, 0.5611], ["N", 0.513, 0.8433, 0.5649], ["N", 0.4947, 0.3297, 0.5655], ["N", 0.6573, 0.658, 0.5594], ["N", 0.8346, 0.0003, 0.5604], ["N", 0.6718, 0.1732, 0.5605], ["N", 0.8323, 0.5082, 0.5643], ["N", 0.0045, 0.8349, 0.5603], ["N", 0.9994, 0.3341, 0.5631], ["Ga", 0.1687, 0.6681, 0.52], ["Ga", 0.3345, 0.0013, 0.5223], ["Ga", 0.1678, 0.1659, 0.5216], ["Ga", 0.3355, 0.5028, 0.5214], ["Ga", 0.503, 0.8356, 0.5232], ["Ga", 0.4978, 0.3327, 0.5229], ["Ga", 0.6645, 0.6656, 0.5208], ["Ga", 0.8324, 0.9991, 0.5207], ["Ga", 0.6663, 0.1664, 0.5211], ["Ga", 0.8315, 0.5014, 0.5214], ["Ga", 0.0008, 0.833, 0.5206], ["Ga", 0.9999, 0.3318, 0.5211], ["N", 0.0, 0.5, 0.5088], ["N", 0.1667, 0.8333, 0.5088], ["N", 0.0, 0.0, 0.5088], ["N", 0.1667, 0.3333, 0.5088], ["N", 0.3333, 0.6667, 0.5088], ["N", 0.3333, 0.1667, 0.5088], ["N", 0.5, 0.5, 0.5088], ["N", 0.6667, 0.8333, 0.5088], ["N", 0.5, 0.0, 0.5088], ["N", 0.6667, 0.3333, 0.5088], ["N", 0.8333, 0.6667, 0.5088], ["N", 0.8333, 0.1667, 0.5088], ["Ga", 0.0, 0.5, 0.4687], ["Ga", 0.1667, 0.8333, 0.4687], ["Ga", 0.0, 0.0, 0.4687], ["Ga", 0.1667, 0.3333, 0.4687], ["Ga", 0.3333, 0.6667, 0.4687], ["Ga", 0.3333, 0.1667, 0.4687], ["Ga", 0.5, 0.5, 0.4687], ["Ga", 0.6667, 0.8333, 0.4687], ["Ga", 0.5, 0.0, 0.4687], ["Ga", 0.6667, 0.3333, 0.4687], ["Ga", 0.8333, 0.6667, 0.4687], ["Ga", 0.8333, 0.1667, 0.4687], ["N", 0.1667, 0.6667, 0.4555], ["N", 0.3333, 1.0, 0.4555], ["N", 0.1667, 0.1667, 0.4555], ["N", 0.3333, 0.5, 0.4555], ["N", 0.5, 0.8333, 0.4555], ["N", 0.5, 0.3333, 0.4555], ["N", 0.6667, 0.6667, 0.4555], ["N", 0.8333, 1.0, 0.4555], ["N", 0.6667, 0.1667, 0.4555], ["N", 0.8333, 0.5, 0.4555], ["N", 0.0, 0.8333, 0.4555], ["N", 1.0, 0.3333, 0.4555], ["Ga", 0.1667, 0.6667, 0.4154], ["Ga", 0.3333, 1.0, 0.4154], ["Ga", 0.1667, 0.1667, 0.4154], ["Ga", 0.3333, 0.5, 0.4154], ["Ga", 0.5, 0.8333, 0.4154], ["Ga", 0.5, 0.3333, 0.4154], ["Ga", 0.6667, 0.6667, 0.4154], ["Ga", 0.8333, 1.0, 0.4154], ["Ga", 0.6667, 0.1667, 0.4154], ["Ga", 0.8333, 0.5, 0.4154], ["Ga", 0.0, 0.8333, 0.4154], ["Ga", 1.0, 0.3333, 0.4154], ["N", 0.0, 0.5, 0.4023], ["N", 0.1667, 0.8333, 0.4023], ["N", 0.0, 0.0, 0.4023], ["N", 0.1667, 0.3333, 0.4023], ["N", 0.3333, 0.6667, 0.4023], ["N", 0.3333, 0.1667, 0.4023], ["N", 0.5, 0.5, 0.4023], ["N", 0.6667, 0.8333, 0.4023], ["N", 0.5, 0.0, 0.4023], ["N", 0.6667, 0.3333, 0.4023], ["N", 0.8333, 0.6667, 0.4023], ["N", 0.8333, 0.1667, 0.4023], ["Ga", 0.0, 0.5, 0.3622], ["Ga", 0.1667, 0.8333, 0.3622], ["Ga", 0.0, 0.0, 0.3622], ["Ga", 0.1667, 0.3333, 0.3622], ["Ga", 0.3333, 0.6667, 0.3622], ["Ga", 0.3333, 0.1667, 0.3622], ["Ga", 0.5, 0.5, 0.3622], ["Ga", 0.6667, 0.8333, 0.3622], ["Ga", 0.5, 0.0, 0.3622], ["Ga", 0.6667, 0.3333, 0.3622], ["Ga", 0.8333, 0.6667, 0.3622], ["Ga", 0.8333, 0.1667, 0.3622], ["N", 0.1667, 0.6667, 0.3491], ["N", 0.3333, 1.0, 0.3491], ["N", 0.1667, 0.1667, 0.3491], ["N", 0.3333, 0.5, 0.3491], ["N", 0.5, 0.8333, 0.3491], ["N", 0.5, 0.3333, 0.3491], ["N", 0.6667, 0.6667, 0.3491], ["N", 0.8333, 1.0, 0.3491], ["N", 0.6667, 0.1667, 0.3491], ["N", 0.8333, 0.5, 0.3491], ["N", 0.0, 0.8333, 0.3491], ["N", 1.0, 0.3333, 0.3491], ["H", 0.3333, 1.0, 0.3282], ["H", 0.1667, 0.1667, 0.3282], ["H", 0.3333, 0.5, 0.3282], ["H", 0.5, 0.8333, 0.3282], ["H", 0.6667, 0.6667, 0.3282], ["H", 0.6667, 0.1667, 0.3282], ["H", 0.8333, 0.5, 0.3282], ["H", 0.0, 0.8333, 0.3282], ["H", 1.0, 0.3333, 0.3282], ["Ga", 0.9872, 0.492, 0.0008], ["Ga", 0.1611, 0.837, 0.0025], ["Ga", 0.0052, 0.0043, 0.0046], ["Ga", 0.1641, 0.3206, 0.9973], ["Ga", 0.3246, 0.6619, 0.9968], ["Ga", 0.333, 0.1597, 0.0009], ["Ga", 0.5017, 0.4973, 0.0003], ["Ga", 0.665, 0.8343, 0.0043], ["Ga", 0.4886, 0.996, 0.9984], ["Ga", 0.6683, 0.3328, 0.0041], ["Ga", 0.8405, 0.6666, 0.9992], ["Ga", 0.834, 0.1833, 0.9996], ["N", 0.158, 0.6624, 0.0116], ["N", 0.3308, 0.9954, 0.0149], ["N", 0.1706, 0.1652, 0.0152], ["N", 0.3304, 0.4962, 0.0102], ["N", 0.495, 0.8302, 0.0113], ["N", 0.4995, 0.3297, 0.0141], ["N", 0.6718, 0.67, 0.0121], ["N", 0.8338, 0.0081, 0.0088], ["N", 0.6595, 0.1594, 0.0128], ["N", 0.8286, 0.5002, 0.0152], ["N", 0.992, 0.8341, 0.0155], ["N", 0.0069, 0.3339, 0.013], ["Ga", 0.1658, 0.6658, 0.0527], ["Ga", 0.3334, 0.0001, 0.0541], ["Ga", 0.1687, 0.1681, 0.0545], ["Ga", 0.3323, 0.4993, 0.052], ["Ga", 0.4972, 0.8328, 0.053], ["Ga", 0.4994, 0.3326, 0.0539], ["Ga", 0.6678, 0.6656, 0.0534], ["Ga", 0.8339, 0.0018, 0.0541], ["Ga", 0.665, 0.1649, 0.0536], ["Ga", 0.8334, 0.5007, 0.0546], ["Ga", 0.9989, 0.8324, 0.0548], ["Ga", 0.0024, 0.3339, 0.0533], ["N", 0.0, 0.5, 0.0664], ["N", 0.1667, 0.8333, 0.0664], ["N", 0.0, 0.0, 0.0664], ["N", 0.1667, 0.3333, 0.0664], ["N", 0.3333, 0.6667, 0.0664], ["N", 0.3333, 0.1667, 0.0664], ["N", 0.5, 0.5, 0.0664], ["N", 0.6667, 0.8333, 0.0664], ["N", 0.5, 0.0, 0.0664], ["N", 0.6667, 0.3333, 0.0664], ["N", 0.8333, 0.6667, 0.0664], ["N", 0.8333, 0.1667, 0.0664], ["Ga", 0.0, 0.5, 0.1065], ["Ga", 0.1667, 0.8333, 0.1065], ["Ga", 0.0, 0.0, 0.1065], ["Ga", 0.1667, 0.3333, 0.1065], ["Ga", 0.3333, 0.6667, 0.1065], ["Ga", 0.3333, 0.1667, 0.1065], ["Ga", 0.5, 0.5, 0.1065], ["Ga", 0.6667, 0.8333, 0.1065], ["Ga", 0.5, 0.0, 0.1065], ["Ga", 0.6667, 0.3333, 0.1065], ["Ga", 0.8333, 0.6667, 0.1065], ["Ga", 0.8333, 0.1667, 0.1065], ["N", 0.1667, 0.6667, 0.1196], ["N", 0.3333, 1.0, 0.1196], ["N", 0.1667, 0.1667, 0.1196], ["N", 0.3333, 0.5, 0.1196], ["N", 0.5, 0.8333, 0.1196], ["N", 0.5, 0.3333, 0.1196], ["N", 0.6667, 0.6667, 0.1196], ["N", 0.8333, 1.0, 0.1196], ["N", 0.6667, 0.1667, 0.1196], ["N", 0.8333, 0.5, 0.1196], ["N", 0.0, 0.8333, 0.1196], ["N", 1.0, 0.3333, 0.1196], ["Ga", 0.1667, 0.6667, 0.1597], ["Ga", 0.3333, 1.0, 0.1597], ["Ga", 0.1667, 0.1667, 0.1597], ["Ga", 0.3333, 0.5, 0.1597], ["Ga", 0.5, 0.8333, 0.1597], ["Ga", 0.5, 0.3333, 0.1597], ["Ga", 0.6667, 0.6667, 0.1597], ["Ga", 0.8333, 1.0, 0.1597], ["Ga", 0.6667, 0.1667, 0.1597], ["Ga", 0.8333, 0.5, 0.1597], ["Ga", 0.0, 0.8333, 0.1597], ["Ga", 1.0, 0.3333, 0.1597], ["N", 0.0, 0.5, 0.1728], ["N", 0.1667, 0.8333, 0.1728], ["N", 0.0, 0.0, 0.1728], ["N", 0.1667, 0.3333, 0.1728], ["N", 0.3333, 0.6667, 0.1728], ["N", 0.3333, 0.1667, 0.1728], ["N", 0.5, 0.5, 0.1728], ["N", 0.6667, 0.8333, 0.1728], ["N", 0.5, 0.0, 0.1728], ["N", 0.6667, 0.3333, 0.1728], ["N", 0.8333, 0.6667, 0.1728], ["N", 0.8333, 0.1667, 0.1728], ["Ga", 0.0, 0.5, 0.213], ["Ga", 0.1667, 0.8333, 0.213], ["Ga", 0.0, 0.0, 0.213], ["Ga", 0.1667, 0.3333, 0.213], ["Ga", 0.3333, 0.6667, 0.213], ["Ga", 0.3333, 0.1667, 0.213], ["Ga", 0.5, 0.5, 0.213], ["Ga", 0.6667, 0.8333, 0.213], ["Ga", 0.5, 0.0, 0.213], ["Ga", 0.6667, 0.3333, 0.213], ["Ga", 0.8333, 0.6667, 0.213], ["Ga", 0.8333, 0.1667, 0.213], ["N", 0.1667, 0.6667, 0.2261], ["N", 0.3333, 1.0, 0.2261], ["N", 0.1667, 0.1667, 0.2261], ["N", 0.3333, 0.5, 0.2261], ["N", 0.5, 0.8333, 0.2261], ["N", 0.5, 0.3333, 0.2261], ["N", 0.6667, 0.6667, 0.2261], ["N", 0.8333, 1.0, 0.2261], ["N", 0.6667, 0.1667, 0.2261], ["N", 0.8333, 0.5, 0.2261], ["N", 0.0, 0.8333, 0.2261], ["N", 1.0, 0.3333, 0.2261], ["H", 0.3333, 1.0, 0.247], ["H", 0.1667, 0.1667, 0.247], ["H", 0.3333, 0.5, 0.247], ["H", 0.5, 0.8333, 0.247], ["H", 0.6667, 0.6667, 0.247], ["H", 0.6667, 0.1667, 0.247], ["H", 0.8333, 0.5, 0.247], ["H", 0.0, 0.8333, 0.247], ["H", 1.0, 0.3333, 0.247], ["O", 0.5378, 0.7089, 0.8773], ["O", 0.8658, 0.2539, 0.7602], ["N", 0.2942, 0.3871, 0.7031], ["O", 0.559, 0.4915, 0.9661], ["O", 0.2464, 0.3537, 0.606], ["Si", 0.9176, 0.3649, 0.9442], ["O", 0.0824, 0.4829, 0.9487], ["O", 0.489, 0.6053, 0.9259], ["O", 0.4042, 0.4663, 0.8001], ["O", 0.1574, 0.6741, 0.6467], ["O", 0.9227, 0.4738, 0.664], ["Si", 0.2537, 0.1116, 0.6559], ["Si", 0.3051, 0.3602, 0.7379], ["N", 0.6236, 0.9353, 0.9307], ["O", 0.666, 0.0253, 0.7586], ["Si", 0.6126, 0.0114, 0.6804], ["O", 0.3634, 0.0002, 0.7805], ["B", 0.261, 0.3411, 0.9086], ["Si", 0.1454, 0.837, 0.9065], ["Si", 0.5897, 0.404, 0.765], ["N", 0.347, 0.3337, 0.9295], ["O", 0.8375, 0.4524, 0.7862], ["O", 0.3061, 0.6973, 0.6104], ["N", 0.3669, 0.5224, 0.6518], ["O", 0.1103, 0.9281, 0.7974], ["Si", 0.753, 0.457, 0.9023], ["Si", 0.3893, 0.0843, 0.9401], ["B", 0.2417, 0.6853, 0.878], ["Si", 0.2765, 0.027, 0.8039], ["Si", 0.514, 0.4771, 0.9345], ["O", 0.1993, 0.1966, 0.7432], ["O", 0.0913, 0.4038, 0.6412], ["B", 0.2428, 0.2645, 0.6855], ["B", 0.8681, 0.564, 0.7174], ["N", 0.9969, 0.0391, 0.8202], ["O", 0.0016, 0.8424, 0.9], ["O", 0.0235, 0.8465, 0.8414], ["O", 0.5504, 0.3401, 0.796], ["O", 0.1295, 0.3098, 0.8014], ["O", 0.7859, 0.1088, 0.6096], ["Si", 0.3168, 0.9225, 0.7507], ["B", 0.6504, 0.3511, 0.7165], ["N", 0.4398, 0.1462, 0.6574], ["N", 0.214, 0.2479, 0.656], ["O", 0.7598, 0.761, 0.7047], ["O", 0.5154, 0.1976, 0.9209], ["N", 0.2332, 0.1349, 0.6921], ["O", 0.5477, 0.5501, 0.6149], ["Si", 0.4125, 0.6009, 0.8969], ["O", 0.813, 0.5905, 0.6295], ["B", 0.5969, 0.1975, 0.8987], ["O", 0.4645, 0.3997, 0.747], ["B", 0.8997, 0.8173, 0.7143], ["B", 0.5498, 0.2633, 0.6721], ["Si", 0.2059, 0.637, 0.9356], ["N", 0.1437, 0.237, 0.9616], ["N", 0.7785, 0.0392, 0.8324], ["B", 0.8708, 0.0463, 0.8121], ["O", 0.6628, 0.3214, 0.8834], ["O", 0.4465, 0.3869, 0.8462], ["B", 0.2182, 0.6343, 0.8274], ["O", 0.1959, 0.2693, 0.8503], ["Si", 0.6409, 0.7519, 0.6852], ["Si", 0.0905, 0.5246, 0.6606], ["Si", 0.1457, 0.196, 0.8199], ["N", 0.9859, 0.9574, 0.72], ["O", 0.9292, 0.2229, 0.942], ["Si", 0.2589, 0.4564, 0.7904], ["B", 0.5405, 0.9604, 0.9452], ["B", 0.7551, 0.0041, 0.8576], ["N", 0.8002, 0.7974, 0.6033], ["O", 0.1407, 0.6976, 0.824], ["O", 0.6479, 0.4922, 0.9186], ["O", 0.2482, 0.5818, 0.8049], ["O", 0.6588, 0.0712, 0.7112], ["B", 0.6588, 0.9935, 0.903], ["B", 0.2061, 0.723, 0.621], ["Si", 0.8297, 0.3766, 0.7566], ["B", 0.0316, 0.9298, 0.8193], ["N", 0.9441, 0.7129, 0.7192], ["N", 0.7268, 0.9444, 0.8832], ["B", 0.5024, 0.5752, 0.6416], ["N", 0.1083, 0.7159, 0.9315], ["O", 0.4425, 0.9362, 0.6756], ["Si", 0.2246, 0.3789, 0.6369], ["B", 0.8366, 0.5745, 0.7792], ["O", 0.9176, 0.6473, 0.9662], ["B", 0.5931, 0.0134, 0.7356], ["N", 0.6325, 0.6671, 0.6551], ["O", 0.8666, 0.6015, 0.8876], ["O", 0.3204, 0.6876, 0.96], ["N", 0.939, 0.5106, 0.7352], ["Si", 0.3355, 0.54, 0.6864], ["Si", 0.1597, 0.8229, 0.8442], ["B", 0.0446, 0.7447, 0.9553], ["Si", 0.7224, 0.6711, 0.6266], ["O", 0.8415, 0.408, 0.9221], ["Si", 0.6965, 0.1638, 0.6256], ["O", 0.2691, 0.9874, 0.9176], ["O", 0.7413, 0.4785, 0.7053], ["O", 0.7141, 0.5666, 0.7708], ["O", 0.1894, 0.5464, 0.6871], ["B", 0.327, 0.3643, 0.8599], ["N", 0.3334, 0.4322, 0.8855], ["N", 0.2891, 0.1854, 0.809], ["N", 0.3325, 0.1624, 0.963], ["O", 0.8397, 0.3403, 0.9744], ["N", 0.3076, 0.1205, 0.618], ["O", 0.776, 0.3387, 0.6192], ["O", 0.8602, 0.0687, 0.785], ["O", 0.2965, 0.9672, 0.8335], ["Si", 0.4307, 0.3466, 0.8136], ["B", 0.3669, 0.9948, 0.667], ["Si", 0.7951, 0.4501, 0.6441], ["O", 0.1252, 0.8717, 0.9676], ["O", 0.4516, 0.9327, 0.7361], ["O", 0.2303, 0.9438, 0.6615], ["O", 0.2626, 0.4562, 0.757], ["N", 0.2823, 0.6448, 0.9037], ["N", 0.532, 0.0993, 0.6122], ["O", 0.1439, 0.7872, 0.6086], ["B", 0.6782, 0.7943, 0.8819], ["O", 0.2497, 0.9952, 0.7335], ["B", 0.274, 0.2412, 0.9521], ["O", 0.4815, 0.6677, 0.6982], ["Si", 0.0308, 0.6855, 0.7464], ["N", 0.6226, 0.0898, 0.8945], ["Si", 0.1563, 0.0615, 0.7226], ["B", 0.0641, 0.2432, 0.9386], ["O", 0.1177, 0.2732, 0.9124], ["O", 0.6417, 0.3784, 0.6577], ["B", 0.7972, 0.1161, 0.768], ["O", 0.7655, 0.7425, 0.8831], ["N", 0.4618, 0.0014, 0.9597], ["O", 0.5496, 0.2528, 0.6998], ["O", 0.6649, 0.9024, 0.6751], ["B", 0.8795, 0.7325, 0.8899], ["O", 0.1969, 0.7581, 0.7512], ["N", 0.6591, 0.3225, 0.7453], ["O", 0.2649, 0.6307, 0.8538], ["N", 0.1873, 0.7807, 0.8767], ["O", 0.6933, 0.1408, 0.6586], ["B", 0.4312, 0.1243, 0.6261], ["O", 0.9601, 0.6934, 0.7753]]}, "structure_after_r2scan": {"lattice_angstrom": [[9.567, 5.524, 0.0], [-9.567, 5.524, 0.0], [0.0, 0.0, 48.784]], "sites_fractional": [["Ga", 0.9977, 0.502, 0.5704], ["Ga", 0.1702, 0.8327, 0.5742], ["Ga", 0.9877, 0.9848, 0.5746], ["Ga", 0.1738, 0.3394, 0.5739], ["Ga", 0.3405, 0.6816, 0.575], ["Ga", 0.3227, 0.16, 0.5807], ["Ga", 0.4993, 0.5039, 0.5761], ["Ga", 0.6836, 0.8316, 0.5754], ["Ga", 0.5093, 0.0137, 0.5774], ["Ga", 0.6532, 0.316, 0.577], ["Ga", 0.8336, 0.6801, 0.5741], ["Ga", 0.8335, 0.1636, 0.5734], ["N", 0.1661, 0.6639, 0.5603], ["N", 0.3378, 0.0022, 0.5632], ["N", 0.1599, 0.1605, 0.5641], ["N", 0.3398, 0.5125, 0.5616], ["N", 0.5174, 0.8455, 0.5641], ["N", 0.4927, 0.3307, 0.565], ["N", 0.6607, 0.659, 0.5595], ["N", 0.8368, 0.0019, 0.5604], ["N", 0.6728, 0.17, 0.5598], ["N", 0.8254, 0.4991, 0.5654], ["N", 0.006, 0.8332, 0.5604], ["N", 0.0023, 0.3354, 0.5628], ["Ga", 0.1679, 0.6674, 0.5209], ["Ga", 0.335, 0.0014, 0.523], ["Ga", 0.1663, 0.1646, 0.523], ["Ga", 0.3358, 0.5031, 0.5219], ["Ga", 0.5038, 0.8365, 0.5231], ["Ga", 0.4983, 0.333, 0.5235], ["Ga", 0.6648, 0.6655, 0.5209], ["Ga", 0.8336, 0.9997, 0.5211], ["Ga", 0.6666, 0.1665, 0.5211], ["Ga", 0.8299, 0.4995, 0.5224], ["Ga", 0.0013, 0.8338, 0.521], ["Ga", 0.0004, 0.3326, 0.5216], ["N", 0.0, 0.5, 0.5088], ["N", 0.1667, 0.8333, 0.5088], ["N", 0.0, 0.0, 0.5088], ["N", 0.1667, 0.3333, 0.5088], ["N", 0.3333, 0.6667, 0.5088], ["N", 0.3333, 0.1667, 0.5088], ["N", 0.5, 0.5, 0.5088], ["N", 0.6667, 0.8333, 0.5088], ["N", 0.5, 0.0, 0.5088], ["N", 0.6667, 0.3333, 0.5088], ["N", 0.8333, 0.6667, 0.5088], ["N", 0.8333, 0.1667, 0.5088], ["Ga", 0.0, 0.5, 0.4687], ["Ga", 0.1667, 0.8333, 0.4687], ["Ga", 0.0, 0.0, 0.4687], ["Ga", 0.1667, 0.3333, 0.4687], ["Ga", 0.3333, 0.6667, 0.4687], ["Ga", 0.3333, 0.1667, 0.4687], ["Ga", 0.5, 0.5, 0.4687], ["Ga", 0.6667, 0.8333, 0.4687], ["Ga", 0.5, 0.0, 0.4687], ["Ga", 0.6667, 0.3333, 0.4687], ["Ga", 0.8333, 0.6667, 0.4687], ["Ga", 0.8333, 0.1667, 0.4687], ["N", 0.1667, 0.6667, 0.4555], ["N", 0.3333, 1.0, 0.4555], ["N", 0.1667, 0.1667, 0.4555], ["N", 0.3333, 0.5, 0.4555], ["N", 0.5, 0.8333, 0.4555], ["N", 0.5, 0.3333, 0.4555], ["N", 0.6667, 0.6667, 0.4555], ["N", 0.8333, 1.0, 0.4555], ["N", 0.6667, 0.1667, 0.4555], ["N", 0.8333, 0.5, 0.4555], ["N", 0.0, 0.8333, 0.4555], ["N", 1.0, 0.3333, 0.4555], ["Ga", 0.1667, 0.6667, 0.4154], ["Ga", 0.3333, 1.0, 0.4154], ["Ga", 0.1667, 0.1667, 0.4154], ["Ga", 0.3333, 0.5, 0.4154], ["Ga", 0.5, 0.8333, 0.4154], ["Ga", 0.5, 0.3333, 0.4154], ["Ga", 0.6667, 0.6667, 0.4154], ["Ga", 0.8333, 1.0, 0.4154], ["Ga", 0.6667, 0.1667, 0.4154], ["Ga", 0.8333, 0.5, 0.4154], ["Ga", 0.0, 0.8333, 0.4154], ["Ga", 1.0, 0.3333, 0.4154], ["N", 0.0, 0.5, 0.4023], ["N", 0.1667, 0.8333, 0.4023], ["N", 0.0, 0.0, 0.4023], ["N", 0.1667, 0.3333, 0.4023], ["N", 0.3333, 0.6667, 0.4023], ["N", 0.3333, 0.1667, 0.4023], ["N", 0.5, 0.5, 0.4023], ["N", 0.6667, 0.8333, 0.4023], ["N", 0.5, 0.0, 0.4023], ["N", 0.6667, 0.3333, 0.4023], ["N", 0.8333, 0.6667, 0.4023], ["N", 0.8333, 0.1667, 0.4023], ["Ga", 0.0, 0.5, 0.3622], ["Ga", 0.1667, 0.8333, 0.3622], ["Ga", 0.0, 0.0, 0.3622], ["Ga", 0.1667, 0.3333, 0.3622], ["Ga", 0.3333, 0.6667, 0.3622], ["Ga", 0.3333, 0.1667, 0.3622], ["Ga", 0.5, 0.5, 0.3622], ["Ga", 0.6667, 0.8333, 0.3622], ["Ga", 0.5, 0.0, 0.3622], ["Ga", 0.6667, 0.3333, 0.3622], ["Ga", 0.8333, 0.6667, 0.3622], ["Ga", 0.8333, 0.1667, 0.3622], ["N", 0.1667, 0.6667, 0.3491], ["N", 0.3333, 1.0, 0.3491], ["N", 0.1667, 0.1667, 0.3491], ["N", 0.3333, 0.5, 0.3491], ["N", 0.5, 0.8333, 0.3491], ["N", 0.5, 0.3333, 0.3491], ["N", 0.6667, 0.6667, 0.3491], ["N", 0.8333, 1.0, 0.3491], ["N", 0.6667, 0.1667, 0.3491], ["N", 0.8333, 0.5, 0.3491], ["N", 0.0, 0.8333, 0.3491], ["N", 1.0, 0.3333, 0.3491], ["H", 0.3333, 1.0, 0.3282], ["H", 0.1667, 0.1667, 0.3282], ["H", 0.3333, 0.5, 0.3282], ["H", 0.5, 0.8333, 0.3282], ["H", 0.6667, 0.6667, 0.3282], ["H", 0.6667, 0.1667, 0.3282], ["H", 0.8333, 0.5, 0.3282], ["H", 0.0, 0.8333, 0.3282], ["H", 1.0, 0.3333, 0.3282], ["Ga", 0.9865, 0.4944, 0.0011], ["Ga", 0.1599, 0.8377, 0.0029], ["Ga", 0.0069, 0.0125, 0.0013], ["Ga", 0.1616, 0.3214, 0.9978], ["Ga", 0.3269, 0.6647, 0.9971], ["Ga", 0.3328, 0.1617, 0.0013], ["Ga", 0.5063, 0.5011, 0.9989], ["Ga", 0.6613, 0.855, 0.9884], ["Ga", 0.4836, 0.994, 0.9971], ["Ga", 0.6693, 0.3345, 0.0027], ["Ga", 0.8369, 0.6696, 0.9989], ["Ga", 0.8307, 0.1812, 0.9996], ["N", 0.1585, 0.6637, 0.012], ["N", 0.3294, 0.9966, 0.0151], ["N", 0.1709, 0.1682, 0.0155], ["N", 0.3313, 0.4961, 0.0098], ["N", 0.4964, 0.8327, 0.0101], ["N", 0.5008, 0.3318, 0.0139], ["N", 0.6702, 0.6789, 0.0089], ["N", 0.8323, 0.0089, 0.0082], ["N", 0.6562, 0.1596, 0.0128], ["N", 0.8278, 0.5024, 0.0153], ["N", 0.9922, 0.84, 0.0146], ["N", 0.0048, 0.3352, 0.0132], ["Ga", 0.1663, 0.666, 0.0526], ["Ga", 0.3342, 0.0002, 0.0539], ["Ga", 0.1676, 0.1671, 0.0542], ["Ga", 0.3328, 0.4991, 0.0515], ["Ga", 0.5007, 0.8336, 0.051], ["Ga", 0.4999, 0.3333, 0.0534], ["Ga", 0.6681, 0.6705, 0.0507], ["Ga", 0.8314, 0.9994, 0.0515], ["Ga", 0.6643, 0.1647, 0.053], ["Ga", 0.8327, 0.5009, 0.0543], ["Ga", 0.9983, 0.8339, 0.0538], ["Ga", 0.0016, 0.3333, 0.0531], ["N", 0.0, 0.5, 0.0664], ["N", 0.1667, 0.8333, 0.0664], ["N", 0.0, 0.0, 0.0664], ["N", 0.1667, 0.3333, 0.0664], ["N", 0.3333, 0.6667, 0.0664], ["N", 0.3333, 0.1667, 0.0664], ["N", 0.5, 0.5, 0.0664], ["N", 0.6667, 0.8333, 0.0664], ["N", 0.5, 0.0, 0.0664], ["N", 0.6667, 0.3333, 0.0664], ["N", 0.8333, 0.6667, 0.0664], ["N", 0.8333, 0.1667, 0.0664], ["Ga", 0.0, 0.5, 0.1065], ["Ga", 0.1667, 0.8333, 0.1065], ["Ga", 0.0, 0.0, 0.1065], ["Ga", 0.1667, 0.3333, 0.1065], ["Ga", 0.3333, 0.6667, 0.1065], ["Ga", 0.3333, 0.1667, 0.1065], ["Ga", 0.5, 0.5, 0.1065], ["Ga", 0.6667, 0.8333, 0.1065], ["Ga", 0.5, 0.0, 0.1065], ["Ga", 0.6667, 0.3333, 0.1065], ["Ga", 0.8333, 0.6667, 0.1065], ["Ga", 0.8333, 0.1667, 0.1065], ["N", 0.1667, 0.6667, 0.1196], ["N", 0.3333, 1.0, 0.1196], ["N", 0.1667, 0.1667, 0.1196], ["N", 0.3333, 0.5, 0.1196], ["N", 0.5, 0.8333, 0.1196], ["N", 0.5, 0.3333, 0.1196], ["N", 0.6667, 0.6667, 0.1196], ["N", 0.8333, 1.0, 0.1196], ["N", 0.6667, 0.1667, 0.1196], ["N", 0.8333, 0.5, 0.1196], ["N", 0.0, 0.8333, 0.1196], ["N", 1.0, 0.3333, 0.1196], ["Ga", 0.1667, 0.6667, 0.1597], ["Ga", 0.3333, 1.0, 0.1597], ["Ga", 0.1667, 0.1667, 0.1597], ["Ga", 0.3333, 0.5, 0.1597], ["Ga", 0.5, 0.8333, 0.1597], ["Ga", 0.5, 0.3333, 0.1597], ["Ga", 0.6667, 0.6667, 0.1597], ["Ga", 0.8333, 1.0, 0.1597], ["Ga", 0.6667, 0.1667, 0.1597], ["Ga", 0.8333, 0.5, 0.1597], ["Ga", 0.0, 0.8333, 0.1597], ["Ga", 1.0, 0.3333, 0.1597], ["N", 0.0, 0.5, 0.1728], ["N", 0.1667, 0.8333, 0.1728], ["N", 0.0, 0.0, 0.1728], ["N", 0.1667, 0.3333, 0.1728], ["N", 0.3333, 0.6667, 0.1728], ["N", 0.3333, 0.1667, 0.1728], ["N", 0.5, 0.5, 0.1728], ["N", 0.6667, 0.8333, 0.1728], ["N", 0.5, 0.0, 0.1728], ["N", 0.6667, 0.3333, 0.1728], ["N", 0.8333, 0.6667, 0.1728], ["N", 0.8333, 0.1667, 0.1728], ["Ga", 0.0, 0.5, 0.213], ["Ga", 0.1667, 0.8333, 0.213], ["Ga", 0.0, 0.0, 0.213], ["Ga", 0.1667, 0.3333, 0.213], ["Ga", 0.3333, 0.6667, 0.213], ["Ga", 0.3333, 0.1667, 0.213], ["Ga", 0.5, 0.5, 0.213], ["Ga", 0.6667, 0.8333, 0.213], ["Ga", 0.5, 0.0, 0.213], ["Ga", 0.6667, 0.3333, 0.213], ["Ga", 0.8333, 0.6667, 0.213], ["Ga", 0.8333, 0.1667, 0.213], ["N", 0.1667, 0.6667, 0.2261], ["N", 0.3333, 1.0, 0.2261], ["N", 0.1667, 0.1667, 0.2261], ["N", 0.3333, 0.5, 0.2261], ["N", 0.5, 0.8333, 0.2261], ["N", 0.5, 0.3333, 0.2261], ["N", 0.6667, 0.6667, 0.2261], ["N", 0.8333, 1.0, 0.2261], ["N", 0.6667, 0.1667, 0.2261], ["N", 0.8333, 0.5, 0.2261], ["N", 0.0, 0.8333, 0.2261], ["N", 1.0, 0.3333, 0.2261], ["H", 0.3333, 1.0, 0.247], ["H", 0.1667, 0.1667, 0.247], ["H", 0.3333, 0.5, 0.247], ["H", 0.5, 0.8333, 0.247], ["H", 0.6667, 0.6667, 0.247], ["H", 0.6667, 0.1667, 0.247], ["H", 0.8333, 0.5, 0.247], ["H", 0.0, 0.8333, 0.247], ["H", 1.0, 0.3333, 0.247], ["O", 0.5343, 0.7158, 0.8806], ["O", 0.8674, 0.2618, 0.7699], ["N", 0.3148, 0.4035, 0.7041], ["O", 0.5596, 0.4735, 0.9654], ["O", 0.2481, 0.3769, 0.6076], ["Si", 0.9122, 0.3589, 0.9454], ["O", 0.0784, 0.4711, 0.9499], ["O", 0.4934, 0.596, 0.9265], ["O", 0.4055, 0.4702, 0.802], ["O", 0.2041, 0.7008, 0.6474], ["O", 0.9629, 0.5257, 0.668], ["Si", 0.277, 0.1311, 0.658], ["Si", 0.319, 0.3715, 0.7391], ["N", 0.6509, 0.9322, 0.9503], ["O", 0.6817, 0.0317, 0.761], ["Si", 0.6374, 0.0301, 0.6827], ["O", 0.377, 0.0187, 0.7835], ["B", 0.2482, 0.3348, 0.9103], ["Si", 0.1278, 0.8173, 0.9068], ["Si", 0.5972, 0.4127, 0.7681], ["N", 0.3307, 0.3281, 0.932], ["O", 0.84, 0.4671, 0.7918], ["O", 0.3432, 0.7644, 0.6079], ["N", 0.3881, 0.5439, 0.6529], ["O", 0.1179, 0.9389, 0.7995], ["Si", 0.7365, 0.4205, 0.9016], ["Si", 0.364, 0.063, 0.9409], ["B", 0.2379, 0.678, 0.8787], ["Si", 0.2827, 0.0347, 0.8068], ["Si", 0.5055, 0.458, 0.9343], ["O", 0.211, 0.2084, 0.7437], ["O", 0.1126, 0.4266, 0.6467], ["B", 0.2622, 0.2801, 0.6868], ["B", 0.8944, 0.5708, 0.7224], ["N", 0.9966, 0.0416, 0.8217], ["O", 0.9747, 0.8028, 0.9], ["O", 0.021, 0.8435, 0.8423], ["O", 0.5541, 0.3473, 0.7989], ["O", 0.1312, 0.3102, 0.8005], ["O", 0.8032, 0.1305, 0.6101], ["Si", 0.3323, 0.939, 0.7539], ["B", 0.6723, 0.3623, 0.7202], ["N", 0.4667, 0.1726, 0.6585], ["N", 0.2393, 0.2676, 0.6568], ["O", 0.7876, 0.7647, 0.7036], ["O", 0.4804, 0.1683, 0.9184], ["N", 0.2465, 0.148, 0.6932], ["O", 0.5661, 0.5706, 0.615], ["Si", 0.4088, 0.5953, 0.8986], ["O", 0.8316, 0.6108, 0.631], ["B", 0.585, 0.1564, 0.9058], ["O", 0.476, 0.4085, 0.7488], ["B", 0.9233, 0.8228, 0.7164], ["B", 0.5769, 0.2856, 0.6748], ["Si", 0.2006, 0.6264, 0.9363], ["N", 0.1213, 0.2141, 0.9628], ["N", 0.7979, 0.0331, 0.8488], ["B", 0.8651, 0.0473, 0.8237], ["O", 0.6669, 0.2657, 0.8877], ["O", 0.4438, 0.3906, 0.8487], ["B", 0.2178, 0.6333, 0.8283], ["O", 0.191, 0.2773, 0.8505], ["Si", 0.6693, 0.7702, 0.6865], ["Si", 0.1248, 0.5589, 0.6642], ["Si", 0.1447, 0.1991, 0.8204], ["N", 0.0027, 0.9623, 0.7222], ["O", 0.9144, 0.2122, 0.9427], ["Si", 0.262, 0.4596, 0.791], ["B", 0.5605, 0.9897, 0.9435], ["B", 0.779, 0.9942, 0.8737], ["N", 0.8171, 0.8127, 0.6018], ["O", 0.1424, 0.6987, 0.8246], ["O", 0.6217, 0.4498, 0.9157], ["O", 0.2466, 0.5817, 0.8055], ["O", 0.6741, 0.0865, 0.7137], ["B", 0.6802, 0.9668, 0.9202], ["B", 0.2276, 0.7517, 0.6217], ["Si", 0.8403, 0.3881, 0.7634], ["B", 0.0329, 0.933, 0.8209], ["N", 0.9667, 0.7197, 0.7233], ["N", 0.7415, 0.9229, 0.8987], ["B", 0.5223, 0.5978, 0.6422], ["N", 0.0987, 0.6991, 0.9319], ["O", 0.469, 0.9581, 0.676], ["Si", 0.2417, 0.3985, 0.6395], ["B", 0.839, 0.5877, 0.7837], ["O", 0.9137, 0.6427, 0.9667], ["B", 0.6087, 0.026, 0.7384], ["N", 0.6532, 0.6933, 0.6547], ["O", 0.8394, 0.5623, 0.8848], ["O", 0.316, 0.6763, 0.9602], ["N", 0.958, 0.5204, 0.7426], ["Si", 0.3623, 0.5603, 0.6885], ["Si", 0.1577, 0.8209, 0.8451], ["B", 0.0417, 0.734, 0.9558], ["Si", 0.7425, 0.6914, 0.627], ["O", 0.8384, 0.4059, 0.9239], ["Si", 0.7329, 0.2015, 0.6277], ["O", 0.2368, 0.971, 0.9187], ["O", 0.7732, 0.4833, 0.7087], ["O", 0.7168, 0.5766, 0.7743], ["O", 0.2255, 0.5824, 0.6904], ["B", 0.3204, 0.3647, 0.8613], ["N", 0.3254, 0.426, 0.8876], ["N", 0.2919, 0.1909, 0.8114], ["N", 0.3149, 0.1487, 0.9636], ["O", 0.8336, 0.338, 0.9752], ["N", 0.332, 0.1429, 0.6189], ["O", 0.8327, 0.3741, 0.6251], ["O", 0.8183, 0.0734, 0.7998], ["O", 0.2963, 0.9674, 0.836], ["Si", 0.4324, 0.3523, 0.816], ["B", 0.3946, 0.0175, 0.6674], ["Si", 0.8304, 0.4825, 0.6482], ["O", 0.129, 0.861, 0.9673], ["O", 0.4668, 0.9482, 0.7391], ["O", 0.2579, 0.9644, 0.6617], ["O", 0.2738, 0.4663, 0.7577], ["N", 0.2783, 0.6382, 0.9047], ["N", 0.5772, 0.1702, 0.6105], ["O", 0.1362, 0.7851, 0.61], ["B", 0.6728, 0.7766, 0.8881], ["O", 0.2697, 0.0103, 0.7349], ["B", 0.256, 0.2271, 0.9531], ["O", 0.5112, 0.6842, 0.6998], ["Si", 0.0442, 0.6976, 0.7525], ["N", 0.6078, 0.0457, 0.915], ["Si", 0.1717, 0.0715, 0.7239], ["B", 0.0472, 0.2287, 0.9395], ["O", 0.1041, 0.2629, 0.9136], ["O", 0.6743, 0.3994, 0.6605], ["B", 0.7915, 0.1227, 0.7769], ["O", 0.7411, 0.7064, 0.883], ["N", 0.4561, 0.9999, 0.9591], ["O", 0.5699, 0.2707, 0.7023], ["O", 0.6935, 0.9234, 0.6782], ["B", 0.8552, 0.6939, 0.8891], ["O", 0.2107, 0.7762, 0.7572], ["N", 0.6734, 0.3347, 0.7493], ["O", 0.2631, 0.6257, 0.8546], ["N", 0.1805, 0.7708, 0.8774], ["O", 0.714, 0.1563, 0.6598], ["B", 0.4627, 0.1666, 0.6271], ["O", 0.9627, 0.7064, 0.7797]]}, "definitions": "The barrier for holes is the channel's valence edge less the insulator's, and that for electrons is the insulator's conduction edge less the channel's. By our own rule, the glass's valence edge passes over one filled level for every 20 anions, which in oxides usually puts it 0.2 to 0.7 eV under the highest, and with nitrogen can put it further. Its conduction edge passes over up to as many empty levels that are spread over fewer than ten atoms.", "notes_on_the_results": {"why_null": "Most of this design's stacks have no gap, so charge can cross their interfaces and pin the line-up. The mean barriers are left null, as are those of each stack with no gap."}, "run_times": ["r²SCAN and HSE06 on the channel's crystal (4 atoms): 11 s on 16 vCPUs (Intel Xeon).", "melt, quench and vibrations of the glass with PET-MAD, 6 runs (126 atoms): 2,983 to 3,091 s each on 4 vCPUs (AMD EPYC).", "r²SCAN relaxation of the glass in the DFT code, 6 runs (126 atoms): 103 to 476 s each on 16 vCPUs (AMD EPYC).", "levels of the glass in the DFT code, once with HSE06 and twice with dielectric-dependent PBE0, 6 runs (126 atoms): 282 to 423 s each on 16 vCPUs (AMD EPYC, Intel Xeon).", "melt and quench of the insulator on the channel with PET-MAD, 10 runs (312 atoms): 1,019 to 1,693 s each on 16 vCPUs (AMD EPYC, Intel Xeon).", "r²SCAN relaxation of the stack in the DFT code, 10 runs (402 atoms): 353 to 1,371 s each on 16 vCPUs (AMD EPYC, Intel Xeon)."]}